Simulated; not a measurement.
{"formula": "Hf2MoIr", "space_group": "P4/mmm", "property": "Mössbauer parameters", "of": {"nucleus": "193Ir"}, "method": {"name": "r²SCAN", "program": "dft", "known_error": "These runs use's own PAW data, which differ from the ground state's."}, "notes": ["Spin–orbit coupling is left out, which can move the gradients at and beside Hf and Ir. In our tests it moved some heavy elements' by next to nothing, and Bi's in Bi₂Se₃ by over half."], "caution": "The crystal's structure or ground state is in some doubt; see the notes after the results.", "structure": {"cell": {"a": 4.636, "c": 3.263}, "sites": [["Hf", "2e", 0, 0.5, 0.5], ["Mo", "1a", 0, 0, 0], ["Ir", "1c", 0.5, 0.5, 0]], "relaxed_in": "r²SCAN", "starting_structure": "a calculated one from the Open Quantum Materials Database"}, "values": {"sites": {"Ir": {"isomer_shift_mm_per_s": 1.24, "quadrupole_splitting_mm_per_s": 4.56, "Vzz_1e21_V_per_m2": 29.6, "asymmetry": 0, "Vzz_axis": "along c"}}}, "ground_state": {"method": "r²SCAN", "program": "dft", "energy_above_hull_meV_per_atom": 25, "magnetic_order": "none"}, "notes_on_the_results": {"notes": ["The parameters are for atoms at rest. Velocities are for the γ ray of 73 keV. The splitting has the sign of eQVzz, for the ground level's tabulated quadrupole moment Q of +751 mb (Stone, IAEA, INDC(NDS)-0833, 2021).", "By Löwdin's projections in the DFT code, Ir's d orbitals hold 7.92 electrons, and dxy + dx²−y² − (dxz + dyz)/2 − dz² is +0.02, with z along the axis of Vzz. These counts move charge from anions to cations, so they compare only between sites with like neighbours, and to about 0.03 electron. A positive imbalance makes Vzz more positive, but uneven p orbitals, which aren't counted, often outweigh it.", "The isomer shift is against Ir metal, from the density at the nucleus by a straight line that is fitted to the measured shifts of 7 sites. So few sites make the known error itself unsure, and five of them are complex ions, which we calculated in salts of our own choice.", "The remaining notes are on the crystal's structure and ground state.", "Another structure of this formula, one from the Materials Project in space group Fm-3m, lies 13 meV per atom below the crystal."]}, "run_times": {"this_property": ["r²SCAN single point with electric field gradients (4 atoms, 13,872 k-points): 2.9 min on 4 vCPUs (Intel Xeon).", "r²SCAN single point with electric field gradients on a coarser k-mesh as a check (4 atoms, 5,508 k-points): 50 s on 4 vCPUs (Intel Xeon).", "r²SCAN single point (4 atoms, 2,800 k-points): 23 s on 4 vCPUs (AMD EPYC).", "Together these used 17 vCPU-minutes."]}}